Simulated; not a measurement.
{"formula": "Sr5Al2Sb6", "space_group": "Pnma", "property": "spin–orbit splittings at the band edges", "method": {"name": "r²SCAN with spin–orbit coupling", "program": "dft", "known_error": "In our tests on 11 semiconductors with no atom heavier than tellurium, r²SCAN's split-off energies were typically 5% under the measured ones (in Carrier and Wei, arXiv:cond-mat/0403409), while its gaps are usually too narrow, and its spin splittings have had only one test against measurement (Sakano et al., arXiv:1205.3005)."}, "notes": ["The bands, and so the gap, were made self-consistent with spin–orbit coupling, with no atom moved.", "The crystal has an inversion, which with time reversal keeps every level twofold, so no band's spins are split.", "Coordinates of k are in the reciprocal axes of the conventional cell.", "The remaining notes are on the crystal's structure and ground state.", "Without spin–orbit coupling, a narrow gap in r²SCAN+rVV10 of a compound of Sb, Te, Hg or Tl can be too wide as well as too narrow."], "caution": "Some of these results are doubtful; see the notes after them.", "structure": {"cell": {"a": 12.142, "b": 10.366, "c": 13.404}, "sites": [["Sr", "4c", 0.1618, 0.25, 0.1862], ["Sr", "8d", 0.0804, 0.0257, 0.763], ["Sr", "8d", 0.1688, 0.0212, 0.4648], ["Al", "4c", 0.3114, 0.25, 0.799], ["Al", "4c", 0.4216, 0.25, 0.5665], ["Sb", "4c", 0.1491, 0.25, 0.9359], ["Sb", "4c", 0.3549, 0.25, 0.3779], ["Sb", "4c", 0.4542, 0.25, 0.1213], ["Sb", "4c", 0.5018, 0.25, 0.9095], ["Sb", "8d", 0.1731, 0.5557, 0.1703]], "relaxed_in": "r²SCAN+rVV10", "starting_structure": "a calculated one from the Materials Project"}, "values": {"r²SCAN_gap_without_the_coupling_eV": 1.09, "r²SCAN_gap_with_the_coupling_eV": 1.01, "valence_top_at": "Γ", "conduction_bottom_at": "near k = (0, 0.42, 0)", "valence_spin_splitting_meV": 0, "valence_spin_splitting_coefficient_α_eV_Å": 0, "conduction_spin_splitting_meV": 0, "conduction_spin_splitting_coefficient_α_eV_Å": 0}, "ground_state": {"method": "r²SCAN+rVV10", "program": "dft", "energy_above_hull_meV_per_atom": 0, "magnetic_order": "none"}, "notes_on_the_results": {"notes": ["Without the coupling, the valence edge at Γ has three levels within 294 meV. With it, the second pair of levels there lies 228 meV lower than the first, and the third 414 meV lower. The closest fit to one threefold level has a split-off energy of 228 meV. That doesn't count as a value, since without the coupling another level lies only 166 meV beyond them, and may be among those pairs.", "Without the coupling, the conduction edge isn't a threefold level that lies clear of the other bands, so it gets no split-off energy."]}, "run_times": {"this_property": ["r²SCAN single point, 2 runs (52 atoms): 15 s (8 k-points) and 30 s (24 k-points) on 16 vCPUs (AMD EPYC).", "r²SCAN single point with band energies, 3 runs (52 atoms, 8 k-points): from 38 s (bands at 20 k-points) to 73 s (bands at 43 k-points) on 16 vCPUs (AMD EPYC), summing to 2.8 min.", "r²SCAN+SOC single point with band energies (52 atoms, 8 k-points, with a search for the band edges over many further k-points): 2.0 min on 16 vCPUs (AMD EPYC).", "Together these used 89 vCPU-minutes."]}}